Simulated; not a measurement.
{"formula": "RbTiI3", "space_group": "P1", "property": "band gap", "method": {"name": "HSE06, without phonons or spin–orbit coupling, but for the values that name the coupling", "program": "dft", "known_error": "In our tests on 44 magnetic insulators of 3d metals, HSE06 missed the measured gap, mostly an edge of absorption, by 0.7 eV on average, and was usually too wide."}, "notes": ["The least direct gap is taken within one spin.", "HSE06 can hold up moments and open a false gap in a compound that is really a metal, as many with one d electron or a mixed valence are.", "That is with the moments along c, and is only an estimate, since a magnet's band edges may be other states in the two methods.", "Coordinates of k are in the reciprocal axes of the conventional cell.", "The remaining notes are on the crystal's structure and ground state.", "r²SCAN+U+rVV10 can choose the wrong magnetic order, or give one to a crystal that really has none.", "With a U, an order of the d orbitals can distort a crystal far more than it really does."], "structure": {"cell": {"a": 6.936, "b": 13.943, "c": 24.178, "alpha": 89.93, "beta": 89.96, "gamma": 89.87}, "sites": [["Rb", "1a", 0, 0, 0], ["Rb", "1a", 0.0001, 0.0038, 0.3411], ["Rb", "1a", 0.0014, 0.4893, 0.1717], ["Rb", "1a", 0.0006, 0.4988, 0.4996], ["Rb", "1a", 0.0011, 0.5037, 0.8405], ["Rb", "1a", 0.003, 0.9909, 0.6715], ["Rb", "1a", 0.4977, 0.6574, 0.0002], ["Rb", "1a", 0.5003, 0.1584, 0.5008], ["Rb", "1a", 0.5004, 0.6728, 0.6698], ["Rb", "1a", 0.5006, 0.1733, 0.1704], ["Rb", "1a", 0.5033, 0.6624, 0.341], ["Rb", "1a", 0.5041, 0.164, 0.8407], ["Ti", "1a", 0.1991, 0.831, 0.5036], ["Ti", "1a", 0.1995, 0.331, 0.0039], ["Ti", "1a", 0.2006, 0.8314, 0.8373], ["Ti", "1a", 0.204, 0.3312, 0.3374], ["Ti", "1a", 0.3539, 0.3314, 0.671], ["Ti", "1a", 0.3551, 0.8313, 0.171], ["Ti", "1a", 0.6984, 0.8313, 0.8374], ["Ti", "1a", 0.7012, 0.8308, 0.5035], ["Ti", "1a", 0.7017, 0.3311, 0.0036], ["Ti", "1a", 0.7017, 0.3312, 0.3375], ["Ti", "1a", 0.8539, 0.3312, 0.671], ["Ti", "1a", 0.8551, 0.8311, 0.171], ["I", "1a", 0.1038, 0.2704, 0.58], ["I", "1a", 0.1041, 0.4982, 0.6865], ["I", "1a", 0.1048, 0.7719, 0.0796], ["I", "1a", 0.1054, 0.9979, 0.1873], ["I", "1a", 0.1066, 0.2231, 0.7462], ["I", "1a", 0.108, 0.7219, 0.2456], ["I", "1a", 0.4468, 0.9277, 0.4237], ["I", "1a", 0.4473, 0.9321, 0.7584], ["I", "1a", 0.4494, 0.4052, 0.0911], ["I", "1a", 0.4489, 0.4269, 0.9233], ["I", "1a", 0.449, 0.8979, 0.9274], ["I", "1a", 0.4499, 0.6627, 0.4958], ["I", "1a", 0.4506, 0.1629, 0.9949], ["I", "1a", 0.4508, 0.4311, 0.258], ["I", "1a", 0.4508, 0.9042, 0.5914], ["I", "1a", 0.4522, 0.3987, 0.4272], ["I", "1a", 0.4517, 0.6627, 0.8256], ["I", "1a", 0.4552, 0.1625, 0.3263], ["I", "1a", 0.603, 0.4391, 0.5956], ["I", "1a", 0.604, 0.9405, 0.0962], ["I", "1a", 0.6053, 0.1644, 0.6552], ["I", "1a", 0.6063, 0.3923, 0.7619], ["I", "1a", 0.6066, 0.6646, 0.1543], ["I", "1a", 0.6073, 0.8907, 0.2623], ["I", "1a", 0.9458, 0.9995, 0.8458], ["I", "1a", 0.9492, 0.4994, 0.3454], ["I", "1a", 0.949, 0.7592, 0.7493], ["I", "1a", 0.9488, 0.763, 0.414], ["I", "1a", 0.949, 0.9996, 0.515], ["I", "1a", 0.9504, 0.2302, 0.0828], ["I", "1a", 0.9495, 0.4996, 0.0159], ["I", "1a", 0.9513, 0.2625, 0.9144], ["I", "1a", 0.9509, 0.7353, 0.9177], ["I", "1a", 0.9524, 0.258, 0.2498], ["I", "1a", 0.952, 0.7292, 0.5822], ["I", "1a", 0.9542, 0.2362, 0.4181]], "relaxed_in": "r²SCAN+U+rVV10 (U = 1.4 eV on Ti)", "starting_structure": "a measured one from the Crystallography Open Database"}, "values": {"band_gap_eV": 2.46, "gap_type": "between opposite spins", "valence_top_at": "zone-boundary point k = (0.5, 0, 0.5)", "conduction_bottom_at": "Γ", "least_direct_gap_eV": 2.48, "least_direct_gap_at": "zone-boundary point k = (0.5, 0, 0.5)", "band_gap_with_spin_orbit_eV": 2.44, "sizes_of_the_largest_moments_within_atomic_spheres_μB": {"Ti": 1.65}}, "ground_state": {"method": "r²SCAN+U+rVV10", "program": "dft", "energy_above_hull_meV_per_atom": 0, "band_gap_eV": 2.01, "band_gap_with_spin_orbit_eV": 1.99, "magnetic_order": "ferrimagnetic"}, "notes_on_the_results": {"notes": ["The valence top is in the spin of the negative moments, and the conduction bottom in the other.", "The gap with spin–orbit coupling is HSE06's, less the 0.02 eV that the coupling takes from the gap in r²SCAN+U+rVV10 on this structure.", "The remaining notes are on the crystal's structure and ground state.", "The crystal's structure is within 0.1 Å of space group P6_3.", "The crystal's relaxation began in space group P6_3cm with 30 atoms in the primitive cell, and didn't keep that symmetry.", "Its opposed Ti moments are equal, as in an antiferromagnet, and it counts as ferrimagnetic only because no symmetry relates their sites."]}, "run_times": {"this_property": ["HSE06 single point with band energies, 2 runs (60 atoms, 4 k-points, bands at 3 k-points, spin-polarised): 13 to 20 min each on 32 vCPUs (AMD EPYC).", "PBEsol+U single point, 2 runs (60 atoms, 3 k-points, spin-polarised): 36 s to 1.8 min each on 16 vCPUs (AMD EPYC).", "PBEsol+U search for the lowest filling of the orbitals (60 atoms, 3 k-points, spin-polarised, light settings): 23 min on 16 vCPUs (AMD EPYC).", "Together these used 25 vCPU-hours."]}}